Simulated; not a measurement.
{"material": "amorphous SiO₂/largely crystalline HfO₂ with an oxide layer of 50% B and 50% Zr", "family": "dipole layers between amorphous silica and largely crystalline hafnia", "design": {"dopant": "B", "codopant": "Zr", "share": 50}, "added_cations_1e14_per_cm2": {"B": 3.63, "Zr": 3.63}, "method": "Learned potentials made this structure. NEP89 quenched the two films, and PET-MAD relaxed them, and then, with every mass set to 25 u, melted the middle of the stack at 5000 K, held it at 3200 K for 4.5 ps, cooled it to 1400 K in 9 ps and then to 100 K, and relaxed it. r²SCAN at 500 eV (PAW, Γ point, dipole correction) then relaxed it for up to 12 steps, towards 0.12 eV/Å. Atoms tagged 0 stayed where the potentials put them, and those tagged 2 moved as one body. The undoped stacks' and crystalline oxides' values were calculated beforehand in the DFT code, with the same PAW files. A threshold shift is the vacuum step of a blank, which is the same stack with a layer of HfO₂, less this stack's.", "check_against_measurements": "This method missed its check: for six elements, differences between mean shifts were 0.32 V off, where 0.25 was allowed and predicting no change gives 0.44. That supports a large change's direction, and not its size. The other quantities are unchecked. No measured shift was compared for B. No measured shift was compared for Zr.", "limits": "There is no silicon channel, gate metal or fixed charge, and the layer was put at the interface by hand. The potentials have no explicit long-range electrostatics. PET-MAD's energies favour large dipoles more than r²SCAN's do, so it probably exaggerates differences between layers. The slab's free faces can set its gap. The melt's height is fixed by an assumed volume for each oxide, which the added thickness mostly repeats.", "note": "This is one small glass. Its step scatters from glass to glass by 0.6 to 1.2 V, depending on the layer, so only the mean of many is a prediction. A state's shares are as the DFT code divides it among the atoms, and another division would give other shares.", "zero_of_the_shifts": "The blank only adds HfO₂ to HfO₂, which should shift nothing, yet its vacuum step lies 0.26 ± 0.05 V from that of the stack with no layer, for an unknown cause. So the zero of these shifts is unsure by about that much, and those from the blank were mostly more negative than the measured ones. This layer's mean shift is negative from the blank and positive from the stack with no layer, so the calculation doesn't show which way it moves a threshold.", "threshold_shift_of_all_cells_V": {"mean": -0.126, "standard_error": 0.064, "cells": 127, "mean_from_the_stack_with_no_layer": 0.138}, "r2SCAN": {"vacuum_step_hafnia_less_silica_eV": -2.004, "slab_gap_eV": 4.192, "highest_filled_state_shares": {"Si": 0.01, "O": 0.95, "Hf": 0.03, "B": 0.01, "Zr": 0.01}, "lowest_empty_state_shares": {"Si": 0.0, "O": 0.39, "Hf": 0.6, "B": 0.0, "Zr": 0.0}, "threshold_shift_V": 0.404, "largest_force_left_eV_per_angstrom": 0.385, "dopants": {"B": {"effective_coordination_number": 2.97, "oxygen_bond_angstrom": 1.377, "share_of_its_oxygens_on_Si": 0.67, "share_of_its_oxygens_on_Hf": 0.08}, "Zr": {"effective_coordination_number": 5.13, "oxygen_bond_angstrom": 2.077, "share_of_its_oxygens_on_Si": 0.23, "share_of_its_oxygens_on_Hf": 0.73}}, "Si_O_Si_bridges": 39, "oxygens_on_one_Si": 17, "O_O_bonds": 0}, "structure_from_the_learned_potentials": {"cell_angstrom": [10.5, 10.5, 29.0], "elements": "Si Si Si Si O Si O O O O O O O O Si O Si O O O O Si Si O Si O Si Si O Si O Si O O Si O O Si Si O Si O O O Si O Si O O O O O O O O Si O O O Si O O O O O O Si O O O Si O O O O Hf Hf Hf O O Hf O Hf O Hf O O Hf O O Hf Hf O O Hf Hf O O Hf Hf O O O O Hf O O Hf O Hf O O Hf O O O O O O O Hf O O O O Hf Hf O O O O O Hf Hf O O O O O O O O Hf Hf O B O O O O O O Zr O O Zr O O O Zr O B B B O Zr", "tags": "1011010101001010100110011001000000101001000111001101111100101101010111101222222221111221111221211111112211122121212122121112112122111222121222221111111111111111111111", "positions_angstrom": [[5.322, 8.486, 10.798], [0.029, 0.477, 6.246], [5.568, 3.677, 15.699], [1.615, 0.844, 9.921], [0.359, 4.674, 5.607], [8.23, 3.51, 11.536], [9.82, 3.483, 7.629], [7.117, 2.563, 12.166], [0.684, 6.24, 7.816], [7.71, 10.307, 12.396], [0.181, 1.954, 5.594], [3.672, 9.9, 7.898], [10.488, 7.264, 10.054], [10.15, 7.222, 5.618], [4.809, 3.569, 9.522], [7.643, 7.976, 5.696], [10.389, 5.907, 9.179], [6.54, 6.491, 7.494], [8.519, 3.264, 5.326], [5.017, 1.866, 9.633], [1.615, 8.065, 11.964], [5.299, 6.483, 8.506], [2.772, 0.63, 7.297], [3.854, 3.764, 10.813], [8.07, 9.212, 11.26], [7.267, 3.893, 7.548], [9.726, 9.904, 8.767], [3.211, 4.826, 11.856], [4.418, 3.445, 7.997], [9.18, 8.419, 6.122], [9.658, 9.838, 5.447], [4.358, 3.107, 6.427], [4.987, 6.878, 5.415], [2.139, 1.494, 8.525], [0.645, 3.546, 11.263], [1.559, 10.446, 6.454], [4.002, 8.27, 11.709], [0.732, 6.16, 6.186], [6.57, 6.749, 5.906], [5.098, 7.726, 9.42], [3.713, 6.039, 6.078], [9.44, 8.628, 7.741], [3.912, 6.239, 7.682], [5.411, 2.675, 14.473], [4.318, 0.374, 9.527], [0.502, 7.75, 15.018], [8.556, 4.02, 8.503], [9.779, 0.637, 7.691], [4.623, 8.965, 15.973], [10.235, 6.142, 12.396], [2.232, 6.563, 5.685], [1.032, 2.061, 10.749], [5.529, 5.088, 9.472], [9.39, 8.556, 12.03], [8.241, 3.278, 9.902], [0.118, 7.503, 11.646], [7.074, 5.351, 5.255], [8.817, 5.601, 8.826], [9.767, 3.231, 12.048], [9.993, 3.36, 6.018], [0.466, 4.613, 10.018], [3.007, 0.248, 10.496], [3.708, 4.437, 5.73], [0.569, 10.113, 9.668], [3.584, 1.677, 6.338], [1.805, 4.113, 12.25], [7.146, 3.866, 5.924], [2.897, 6.252, 11.134], [5.447, 10.021, 10.296], [8.494, 9.819, 9.831], [1.199, 9.244, 14.899], [5.812, 2.971, 5.693], [7.714, 5.742, 19.967], [0.741, 6.751, 23.692], [7.744, 6.75, 23.685], [4.244, 0.132, 22.214], [5.993, 2.796, 23.315], [7.743, 0.133, 22.216], [5.993, 4.267, 21.922], [9.495, 6.795, 21.729], [9.492, 2.796, 23.321], [7.719, 8.385, 19.924], [4.236, 9.415, 17.965], [7.91, 8.433, 15.109], [8.823, 9.843, 14.06], [5.994, 6.794, 21.729], [9.494, 4.267, 21.931], [4.372, 4.392, 18.49], [9.566, 5.876, 18.052], [2.525, 5.317, 18.253], [7.783, 9.709, 18.414], [7.744, 5.381, 22.212], [7.739, 3.944, 23.742], [0.694, 5.603, 20.049], [0.744, 5.383, 22.217], [7.658, 4.673, 17.967], [6.334, 3.423, 19.006], [2.444, 8.228, 17.921], [0.589, 4.508, 18.213], [2.536, 1.442, 19.644], [9.178, 3.412, 18.618], [0.892, 9.939, 16.311], [2.49, 1.547, 21.732], [2.492, 9.52, 21.931], [0.783, 9.547, 18.203], [0.746, 0.342, 20.046], [2.685, 0.263, 18.071], [0.741, 0.134, 22.218], [5.995, 1.544, 21.732], [6.044, 7.068, 19.597], [2.489, 6.798, 21.734], [7.774, 6.193, 16.5], [4.243, 5.382, 22.213], [0.41, 4.826, 16.262], [4.245, 6.748, 23.688], [5.347, 7.147, 13.944], [9.492, 9.518, 21.926], [4.244, 3.941, 23.74], [4.266, 0.301, 20.129], [5.994, 9.516, 21.925], [5.833, 1.623, 19.625], [7.748, 0.696, 20.004], [5.778, 5.794, 18.019], [0.743, 1.501, 23.692], [1.053, 2.698, 19.055], [9.668, 1.729, 19.55], [2.493, 2.795, 23.318], [7.004, 3.608, 16.418], [7.742, 9.192, 23.742], [0.74, 9.193, 23.743], [0.782, 8.133, 19.799], [6.304, 8.308, 17.778], [2.497, 6.954, 19.549], [2.492, 8.046, 23.319], [4.244, 9.19, 23.742], [0.743, 3.944, 23.745], [4.311, 8.153, 19.563], [7.743, 1.501, 23.691], [4.289, 5.706, 20.145], [4.242, 1.499, 23.687], [2.493, 4.268, 21.929], [9.492, 1.547, 21.735], [5.994, 8.044, 23.315], [9.492, 8.045, 23.315], [4.94, 10.292, 13.997], [9.024, 5.614, 12.861], [7.821, 0.854, 14.743], [5.958, 0.307, 18.102], [9.449, 8.475, 17.974], [5.421, 5.263, 15.161], [0.254, 10.089, 13.875], [9.467, 0.448, 18.102], [9.757, 6.359, 15.79], [4.159, 5.137, 13.127], [2.773, 9.323, 14.492], [6.334, 1.246, 13.532], [8.817, 5.647, 14.178], [8.1, 5.09, 11.969], [3.997, 2.786, 19.621], [6.347, 7.387, 15.771], [4.355, 3.484, 16.748], [4.108, 9.543, 14.764], [4.95, 5.863, 13.984], [2.846, 7.541, 11.612], [6.837, 8.153, 11.292], [9.489, 7.141, 19.628]]}, "structure_after_r2SCAN": {"cell_angstrom": [10.5, 10.5, 29.0], "elements": "Si Si Si Si O Si O O O O O O O O Si O Si O O O O Si Si O Si O Si Si O Si O Si O O Si O O Si Si O Si O O O Si O Si O O O O O O O O Si O O O Si O O O O O O Si O O O Si O O O O Hf Hf Hf O O Hf O Hf O Hf O O Hf O O Hf Hf O O Hf Hf O O Hf Hf O O O O Hf O O Hf O Hf O O Hf O O O O O O O Hf O O O O Hf Hf O O O O O Hf Hf O O O O O O O O Hf Hf O B O O O O O O Zr O O Zr O O O Zr O B B B O Zr", "tags": "1011010101001010100110011001000000101001000111001101111100101101010111101222222221111221111221211111112211122121212122121112112122111222121222221111111111111111111111", "positions_angstrom": [[5.354, 8.536, 10.787], [0.029, 0.477, 6.246], [5.859, 3.94, 15.727], [1.616, 0.857, 9.929], [0.359, 4.674, 5.607], [8.291, 3.599, 11.543], [9.82, 3.483, 7.629], [7.172, 2.702, 12.239], [0.684, 6.24, 7.816], [7.823, 10.444, 12.39], [0.181, 1.954, 5.594], [3.672, 9.9, 7.898], [10.478, 7.283, 10.047], [10.15, 7.222, 5.618], [4.792, 3.594, 9.527], [7.643, 7.976, 5.696], [10.389, 5.916, 9.179], [6.54, 6.491, 7.494], [8.519, 3.264, 5.326], [4.989, 1.901, 9.663], [1.649, 8.162, 11.922], [5.299, 6.483, 8.506], [2.772, 0.63, 7.297], [3.884, 3.838, 10.848], [8.094, 9.306, 11.275], [7.267, 3.893, 7.548], [9.726, 9.904, 8.767], [3.24, 4.889, 11.905], [4.418, 3.445, 7.997], [9.18, 8.419, 6.122], [9.658, 9.838, 5.447], [4.358, 3.107, 6.427], [4.987, 6.878, 5.415], [2.139, 1.494, 8.525], [0.694, 3.579, 11.276], [1.559, 10.446, 6.454], [4.045, 8.323, 11.705], [0.732, 6.16, 6.186], [6.57, 6.749, 5.906], [5.147, 7.715, 9.445], [3.713, 6.039, 6.078], [9.44, 8.628, 7.741], [3.912, 6.239, 7.682], [5.682, 2.701, 14.74], [4.314, 0.402, 9.522], [0.19, 8.438, 14.786], [8.556, 4.02, 8.503], [9.779, 0.637, 7.691], [4.636, 9.491, 15.885], [10.314, 6.266, 12.461], [2.232, 6.563, 5.685], [1.07, 2.096, 10.752], [5.542, 5.089, 9.459], [9.448, 8.654, 12.005], [8.263, 3.302, 9.922], [0.16, 7.581, 11.617], [7.074, 5.351, 5.255], [8.817, 5.601, 8.826], [9.813, 3.295, 12.065], [9.993, 3.36, 6.018], [0.494, 4.648, 10.035], [3.005, 0.247, 10.492], [3.708, 4.437, 5.73], [0.559, 10.132, 9.68], [3.584, 1.677, 6.338], [1.839, 4.154, 12.276], [7.146, 3.866, 5.924], [2.913, 6.307, 11.183], [5.469, 10.047, 10.234], [8.482, 9.848, 9.814], [1.231, 9.781, 14.698], [5.812, 2.971, 5.693], [7.796, 6.471, 19.853], [0.836, 7.509, 23.596], [7.839, 7.509, 23.588], [4.339, 0.89, 22.118], [6.088, 3.555, 23.218], [7.838, 0.892, 22.12], [6.088, 5.025, 21.826], [9.591, 7.554, 21.633], [9.588, 3.554, 23.225], [7.792, 9.116, 19.805], [4.315, 10.089, 17.811], [7.869, 8.46, 14.84], [9.025, 9.901, 13.989], [6.09, 7.553, 21.633], [9.589, 5.026, 21.834], [4.44, 5.086, 18.376], [9.694, 6.579, 17.948], [2.621, 6.018, 18.155], [7.866, 10.413, 18.271], [7.839, 6.14, 22.115], [7.834, 4.702, 23.646], [0.811, 6.335, 19.96], [0.839, 6.142, 22.121], [7.767, 5.245, 17.989], [6.363, 4.196, 19.054], [2.535, 8.89, 17.824], [0.701, 5.202, 18.131], [2.623, 2.124, 19.538], [9.315, 4.137, 18.667], [1.015, 10.446, 16.141], [2.585, 2.306, 21.636], [2.587, 10.278, 21.834], [0.868, 10.226, 18.06], [0.846, 1.047, 19.966], [2.763, 0.93, 17.961], [0.836, 0.892, 22.121], [6.09, 2.302, 21.635], [6.137, 7.783, 19.465], [2.585, 7.557, 21.637], [7.845, 6.566, 16.445], [4.338, 6.141, 22.117], [0.533, 5.449, 16.179], [4.34, 7.507, 23.591], [4.927, 7.345, 14.24], [9.588, 10.277, 21.829], [4.339, 4.7, 23.644], [4.357, 1.032, 20.048], [6.089, 10.275, 21.829], [5.904, 2.325, 19.528], [7.841, 1.421, 19.877], [5.812, 6.514, 17.823], [0.838, 2.26, 23.596], [1.159, 3.366, 18.901], [9.782, 2.392, 19.461], [2.588, 3.554, 23.221], [7.224, 3.932, 16.578], [7.837, 9.951, 23.646], [0.835, 9.952, 23.646], [0.868, 8.859, 19.672], [6.443, 8.957, 17.631], [2.592, 7.66, 19.448], [2.587, 8.805, 23.222], [4.339, 9.949, 23.645], [0.839, 4.702, 23.648], [4.423, 8.883, 19.437], [7.839, 2.26, 23.595], [4.401, 6.434, 20.03], [4.338, 2.258, 23.59], [2.588, 5.027, 21.832], [9.588, 2.306, 21.639], [6.089, 8.803, 23.218], [9.587, 8.804, 23.219], [4.972, 10.507, 13.772], [9.098, 5.692, 12.861], [7.95, 0.789, 14.841], [6.012, 0.986, 18.008], [9.516, 9.177, 17.867], [5.855, 5.389, 14.906], [0.351, 10.634, 13.647], [9.591, 1.143, 17.992], [9.698, 6.788, 15.617], [4.17, 5.227, 13.19], [2.794, 9.606, 14.345], [6.506, 1.348, 13.609], [8.869, 5.687, 14.177], [8.211, 5.196, 11.92], [4.056, 3.484, 19.502], [6.306, 7.704, 15.782], [4.563, 4.061, 16.709], [4.125, 9.866, 14.614], [4.929, 6.0, 14.044], [2.88, 7.61, 11.611], [6.854, 8.26, 11.361], [9.582, 7.855, 19.506]]}, "run_times": ["melt and quench of 2 cells with the learned potential PET-MAD, 64 runs (166 atoms): 2,030 to 6,661 s each on 4 vCPUs (AMD EPYC, Intel Xeon).", "r²SCAN relaxation, 127 runs (166 atoms): 93 to 760 s each on 16 vCPUs (AMD EPYC, Intel Xeon).", "HSE06 single point, 4 runs (166 atoms): 392 to 608 s each on 16 vCPUs (AMD EPYC)."]}